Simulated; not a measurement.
{"formula": "HoFeO3", "space_group": "Pnma", "property": "the electronic and static permittivities, Born charges and optical vibrations at Γ", "method": {"name": "the dielectric response, starting from the crystal as relaxed in HSE06", "program": "our DFT code", "run_in": "HSE06", "as_run": ["Our DFT code calculated the response to a field and the vibrations at Γ by perturbation theory in HSE06, for the relaxed crystal, in its magnetic order. The force constants come from a coarser k-mesh than usual, on which soft polar vibrations come out too soft."], "by_quantity": ["birefringence: HSE06, of the electrons alone, at long wavelengths; in size", "refractive index: HSE06, of the electrons alone, at long wavelengths"], "in_general": "Perturbation theory gives the electronic permittivity and, except in most magnets, the Born charges. Where it can't take the ground state's functional, another stands in. Harmonic vibrations give the ions' part. Against measurements, r²SCAN's electronic permittivity was typically 5% off (HSE06's 2%), at worst 31% high or 66% low, and the top frequency 3%. Across 120 crystals, r²SCAN's static permittivity was typically 4% off below 20, and 21% above. Our DFT code gives the electrons' response and force constants. A repeat uses VASP. Our own scripts take slopes where runs give only forces or Berry phases, impose symmetry and sum rules, find the modes, and apply Gonze and Lee's formulas.", "caveats": ["Our PAW files hold the 4f electrons of Ho in the core, as those of a trivalent ion, so its 4f moments and levels are left out unless a method treats that shell by name."]}, "notes": ["Our DFT code calculated the response to a field and the vibrations at Γ by perturbation theory in HSE06, for the relaxed crystal, in its magnetic order. The force constants come from a coarser k-mesh than usual, on which soft polar vibrations come out too soft."], "structure": {"cell": {"a": 5.57, "b": 7.59, "c": 5.247}, "sites": [["Ho", "4c", 0.0697, 0.25, 0.48], ["Fe", "4a", 0, 0, 0], ["O", "4c", 0.4578, 0.25, 0.6153], ["O", "8d", 0.195, 0.5593, 0.6927]], "relaxed_in": "HSE06", "starting_structure": "a measured one from the Crystallography Open Database"}, "values": {"electronic_permittivity": 4.96, "static_permittivity": 25.7, "refractive_index": 2.228, "birefringence": 0.053, "lowest_optical_vibration_at_Γ_in_cm⁻¹": 77, "highest_vibration_at_Γ_without_the_longitudinal_shift_in_cm⁻¹": 670, "highest_vibration_at_Γ_with_the_longitudinal_shift_in_cm⁻¹": 670}, "notes_on_the_results": {"notes": ["Electronic permittivity ε∞, with the ions held: 5.08 along a, 4.84 along b and 4.97 along c, with a mean of 4.96. Well below the gap and above the vibrations, the mean gives a refractive index of 2.228, and the birefringence is 0.053.", "Born charges in e, as means over directions: Ho +3.82, Fe +3.99, O1 −2.61 (principal values −3.18, −2.73 and −1.91), O2 −2.60 (principal values −3.34, −2.34 and −2.12).", "Static permittivity, with the ions free and the cell held: 23.4 along a, 27.9 along b and 25.8 along c, with a mean of 25.7. Of the 20.7 that the ions add to the mean, 3.76 comes from the vibration at 148 cm⁻¹ (kinetic energy 56% O, 28% Ho and 17% Fe), 2.95 from that at 314 cm⁻¹ (54% Fe and 45% O) and 2.80 from that at 249 cm⁻¹ (69% Fe and 28% O). The lowest vibration that adds 0.1 or more is at 112 cm⁻¹ (80% Ho and 17% Fe), and adds 0.16. The polar vibrations' mean frequency, weighted by what each adds and taken over inverse squares, is 217 cm⁻¹.", "Optical vibrations at Γ, without the longitudinal shift, run from 77 to 670 cm⁻¹, and number 57. The lowest one's kinetic energy is 80% Ho and 12% O, and the highest one's 100% O. With the field that a long polar wave brings, the polar vibrations reach 664 cm⁻¹ at most, so the highest frequency is still the 670 of one that isn't polar."]}, "run_times": {"this_calculation": ["Our DFT code, HSE06 DFPT Γ-point phonons with their ground state (20 atoms, 24 k-points, spin-polarised): 55 min on 32 vCPUs (Intel Xeon).", "Our DFT code, HSE06 single point (20 atoms, 24 k-points, spin-polarised): 3.7 min on 16 vCPUs (Intel Xeon).", "Our DFT code, HSE06 DFPT permittivity and Born charges with their ground state (20 atoms, 24 k-points, spin-polarised): 9.6 min on 32 vCPUs (Intel Xeon).", "Together these used 35 vCPU-hours."]}}